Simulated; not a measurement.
{"material": "amorphous Al₀.₈Nb₀.₂O₁.₇ on GaN", "family": "amorphous insulators on GaN and silicon carbide", "design": {"channel": "GaN", "host": "Al", "guest": "Nb", "share": 0.2, "nitrogen": 0}, "what": "one cell of amorphous Al₀.₈Nb₀.₂O₁.₇", "formula": "Al35Nb9O75", "method": "Quenched from the melt with the learned potential PET-MAD, which also gave the vibrations, and relaxed with its cell in r²SCAN (our DFT code). The gap with vibrations is from one snapshot, so its difference from the gap at rest is noisy. A gap is at Γ. It passes over one filled level for every 20 anions, and up to as many empty ones that are spread over fewer than ten atoms. The number of empty levels that are passed over is 4 in r²SCAN, 4 in HSE06, and in dielectric-dependent PBE0 4 at rest and 3 in the snapshot. So those four gaps may not all end on the same level. With 3 empty levels passed over in each, and the same filled ones, the gaps would be 4.00, 5.11, 6.79 and 6.15 eV. Our DFT code is version 0.2.0, and VASP is version 6.6.1, in our patched build r10. PET-MAD gives forces in two ways, as the gradient of its energy and by a quicker direct prediction, which needn't agree with it. This cell was quenched with the gradient, and the glasses in the method's own check against measurements with the direct forces. The optical permittivity is from r²SCAN in VASP.", "check_against_measurements": {"summary": "Barriers for holes were compared with 18 photoemission values from three groups, mostly of simple oxides on GaN. A change of insulator within one group's values was 0.63 eV off, against 1.03 eV for predicting no change, but among the metal oxides alone it was hardly better than predicting no change. Barriers for electrons failed the same check (1.6 eV off, no better than no change), and oxynitrides, the interface's own dipole and the other properties are unchecked.", "properties": {"barrier for holes": {"bar": "missed, with an error in a change of 0.63 eV, where 0.5 was allowed and predicting no change gives 1.03", "least_change_taken_as_resolved": "0.65 eV"}}, "failed": {"barrier for electrons": "an error in a change of 1.63 eV, against a bar of 0.50 and 1.60 for predicting no change"}}, "known_limit": "Against 12 measured cases on GaN and SiC, ten of this method's conduction edges were within about 0.8 eV, as often high as low. MgO's was about 3 eV too low, and that of an oxide of Al and Ti 1.5 eV too high. So a change in the barrier for electrons between insulators was no better than predicting none.", "caveats": ["By our own rule, a cell is partly crystallised if its cations' strongest Bragg peak is over half a perfect crystal's. Glassy ones have 0.15 to 0.4 of it, and some lie between.", "The hybrid's gaps of these glasses can miss those of real films by about 2 eV either way. Silica's is 9.9 eV against a measured 8.9 (Afanas'ev and Stesmans, 2000), and MgO's barriers on GaN are 2.3 eV for holes and 0.1 for electrons, against a measured 1.2 and 2.8 (Supardan and colleagues, 2019)."], "quench_ps": 13.8, "partly_crystallised": false, "density_g_cm3": 3.164, "optical_permittivity_zz": 2.913, "gap_ev": {"r2scan": 4.077, "hse06": 5.202, "dielectric_dependent_pbe0": 6.881, "dielectric_dependent_pbe0_with_vibrations": 6.154}, "cations": {"Al": {"anions_around": 4.343, "median_bond_angstrom": 1.788}, "Nb": {"anions_around": 5.0, "median_bond_angstrom": 1.895}}, "largest_force_left_ev_angstrom": 0.029, "structure_from_learned_potential": {"lattice_angstrom": [[11.627, 0.0, 0.0], [0.0, 11.627, 0.0], [0.0, 0.0, 11.627]], "sites_fractional": [["O", 0.3443, 0.2784, 0.504], ["O", 0.3748, 0.9312, 0.6561], ["O", 0.7678, 0.6731, 0.6511], ["O", 0.9104, 0.7586, 0.4614], ["Al", 0.5276, 0.6056, 0.0603], ["Al", 0.7499, 0.8105, 0.7227], ["Al", 0.8219, 0.5384, 0.0586], ["Al", 0.1503, 0.3047, 0.0295], ["O", 0.5055, 0.4578, 0.4154], ["O", 0.3233, 0.6388, 0.4675], ["O", 0.26, 0.0269, 0.2128], ["Al", 0.4428, 0.5612, 0.5112], ["Nb", 0.1076, 0.0204, 0.1084], ["O", 0.1, 0.6289, 0.3755], ["Al", 0.9914, 0.6105, 0.9052], ["Al", 0.0679, 0.4846, 0.1548], ["Al", 0.2413, 0.4617, 0.6151], ["O", 0.4869, 0.4076, 0.1252], ["O", 0.988, 0.4533, 0.2911], ["Al", 0.8203, 0.7781, 0.1967], ["O", 0.1893, 0.4475, 0.0763], ["Al", 0.479, 0.4815, 0.2589], ["O", 0.7653, 0.9076, 0.6095], ["Al", 0.3141, 0.1659, 0.1748], ["O", 0.5411, 0.6233, 0.2114], ["O", 0.7229, 0.0329, 0.3429], ["Al", 0.6692, 0.4306, 0.4184], ["O", 0.9487, 0.3012, 0.6773], ["O", 0.9611, 0.5496, 0.5469], ["O", 0.429, 0.9154, 0.8947], ["O", 0.1625, 0.6403, 0.1552], ["O", 0.2977, 0.2745, 0.2732], ["O", 0.1564, 0.869, 0.1028], ["Al", 0.0228, 0.7626, 0.3676], ["O", 0.6494, 0.5148, 0.0139], ["O", 0.3673, 0.7157, 0.7882], ["O", 0.3914, 0.5947, 0.0065], ["O", 0.3495, 0.7904, 0.2714], ["O", 0.9667, 0.7761, 0.2227], ["Al", 0.2258, 0.2881, 0.4033], ["Al", 0.066, 0.7485, 0.1082], ["Al", 0.495, 0.412, 0.724], ["O", 0.6237, 0.0346, 0.9922], ["Nb", 0.9926, 0.875, 0.8488], ["O", 0.8338, 0.8632, 0.8343], ["O", 0.1848, 0.1608, 0.0796], ["O", 0.6465, 0.2737, 0.4144], ["O", 0.4254, 0.3313, 0.8264], ["Al", 0.8333, 0.6421, 0.5124], ["O", 0.7705, 0.8695, 0.0886], ["Al", 0.2681, 0.9135, 0.309], ["Al", 0.7155, 0.1771, 0.3155], ["Nb", 0.6176, 0.8941, 0.0616], ["O", 0.7528, 0.369, 0.8035], ["O", 0.0265, 0.9904, 0.9595], ["O", 0.9921, 0.7599, 0.9758], ["O", 0.8063, 0.3952, 0.1141], ["O", 0.1774, 0.8532, 0.8056], ["Al", 0.6167, 0.6445, 0.6777], ["Al", 0.6801, 0.6213, 0.2778], ["O", 0.9764, 0.5573, 0.0576], ["Nb", 0.7899, 0.3114, 0.6608], ["O", 0.2814, 0.1135, 0.8064], ["Al", 0.4436, 0.3185, 0.998], ["O", 0.9409, 0.0421, 0.4619], ["O", 0.9836, 0.9821, 0.7102], ["O", 0.3914, 0.4802, 0.6313], ["O", 0.1787, 0.5963, 0.6684], ["O", 0.1508, 0.8331, 0.3517], ["Al", 0.4821, 0.7748, 0.8576], ["O", 0.0024, 0.7119, 0.7672], ["O", 0.2007, 0.3544, 0.7144], ["O", 0.5589, 0.9242, 0.2018], ["Al", 0.0553, 0.3519, 0.7723], ["Al", 0.2737, 0.2704, 0.8292], ["O", 0.0981, 0.2146, 0.3967], ["O", 0.3098, 0.9761, 0.4386], ["Al", 0.0263, 0.5922, 0.6784], ["O", 0.5526, 0.8876, 0.456], ["O", 0.7699, 0.4106, 0.5405], ["O", 0.4931, 0.1182, 0.6138], ["O", 0.5791, 0.3301, 0.628], ["O", 0.7762, 0.1485, 0.634], ["Al", 0.0473, 0.4979, 0.4267], ["Al", 0.2487, 0.5772, 0.033], ["O", 0.6529, 0.4514, 0.2629], ["Nb", 0.499, 0.2399, 0.5078], ["Al", 0.6481, 0.3723, 0.1202], ["Al", 0.7052, 0.4946, 0.8706], ["Al", 0.5855, 0.1608, 0.0643], ["O", 0.2959, 0.3049, 0.9762], ["O", 0.5532, 0.6447, 0.5504], ["O", 0.1636, 0.6256, 0.914], ["Nb", 0.264, 0.6659, 0.3219], ["Al", 0.9096, 0.3379, 0.2107], ["O", 0.1053, 0.2749, 0.8874], ["O", 0.1715, 0.4246, 0.4793], ["Al", 0.9857, 0.1352, 0.3505], ["O", 0.4904, 0.1125, 0.4011], ["O", 0.0067, 0.0474, 0.2247], ["O", 0.4371, 0.1734, 0.0862], ["O", 0.0071, 0.4941, 0.7938], ["O", 0.5986, 0.2906, 0.987], ["Al", 0.2209, 0.6936, 0.7892], ["Nb", 0.8727, 0.0224, 0.6008], ["O", 0.8661, 0.2275, 0.3057], ["O", 0.7385, 0.5764, 0.4125], ["O", 0.8271, 0.5784, 0.9079], ["Nb", 0.4474, 0.9912, 0.5094], ["O", 0.6613, 0.2189, 0.1811], ["O", 0.7125, 0.7806, 0.3027], ["Al", 0.6414, 0.9106, 0.3363], ["Nb", 0.3108, 0.9584, 0.7947], ["O", 0.0282, 0.3276, 0.1226], ["O", 0.5582, 0.7491, 0.9925], ["O", 0.7827, 0.636, 0.1646], ["O", 0.59, 0.5285, 0.7734], ["O", 0.3346, 0.536, 0.2644], ["O", 0.607, 0.7719, 0.7648]]}, "structure_after_r2scan": {"lattice_angstrom": [[11.584, 0.042, -0.12], [0.042, 11.695, -0.221], [-0.12, -0.221, 11.551]], "sites_fractional": [["O", 0.3459, 0.2797, 0.5039], ["O", 0.3741, 0.9273, 0.6523], ["O", 0.7694, 0.677, 0.6527], ["O", 0.9143, 0.7631, 0.4697], ["Al", 0.5269, 0.6071, 0.0588], ["Al", 0.7455, 0.8166, 0.7209], ["Al", 0.8217, 0.5362, 0.0604], ["Al", 0.1514, 0.3012, 0.0269], ["O", 0.5047, 0.4589, 0.4137], ["O", 0.3235, 0.6439, 0.4723], ["O", 0.2662, 0.0286, 0.2104], ["Al", 0.4407, 0.5612, 0.5127], ["Nb", 0.1105, 0.0212, 0.1102], ["O", 0.101, 0.6313, 0.3786], ["Al", 0.9888, 0.612, 0.9085], ["Al", 0.0678, 0.4823, 0.1527], ["Al", 0.2414, 0.4606, 0.617], ["O", 0.4873, 0.4034, 0.1236], ["O", 0.9903, 0.4539, 0.2889], ["Al", 0.8196, 0.7766, 0.2023], ["O", 0.1877, 0.4467, 0.0709], ["Al", 0.4786, 0.4825, 0.2567], ["O", 0.7577, 0.9093, 0.6076], ["Al", 0.3187, 0.1656, 0.1724], ["O", 0.541, 0.6225, 0.2117], ["O", 0.7238, 0.0363, 0.3476], ["Al", 0.6677, 0.4338, 0.4189], ["O", 0.9453, 0.3041, 0.6703], ["O", 0.9609, 0.5513, 0.5446], ["O", 0.4273, 0.9161, 0.8933], ["O", 0.1619, 0.6411, 0.1571], ["O", 0.3002, 0.2767, 0.2716], ["O", 0.1578, 0.8688, 0.1182], ["Al", 0.0251, 0.7651, 0.3746], ["O", 0.648, 0.5128, 0.0139], ["O", 0.3675, 0.7113, 0.7876], ["O", 0.3892, 0.59, 0.0076], ["O", 0.3495, 0.7894, 0.273], ["O", 0.9665, 0.7762, 0.2292], ["Al", 0.2277, 0.2902, 0.4011], ["Al", 0.0655, 0.751, 0.1147], ["Al", 0.4936, 0.412, 0.7244], ["O", 0.6301, 0.0306, 0.9896], ["Nb", 0.9899, 0.8712, 0.8484], ["O", 0.8302, 0.8665, 0.8374], ["O", 0.1855, 0.16, 0.0799], ["O", 0.6478, 0.2754, 0.4147], ["O", 0.4227, 0.3359, 0.8262], ["Al", 0.8356, 0.6476, 0.5142], ["O", 0.7719, 0.864, 0.0923], ["Al", 0.2649, 0.9132, 0.3023], ["Al", 0.7186, 0.1783, 0.315], ["Nb", 0.6205, 0.8935, 0.0591], ["O", 0.755, 0.3683, 0.8055], ["O", 0.0326, 0.987, 0.9603], ["O", 0.9916, 0.761, 0.9798], ["O", 0.8071, 0.3943, 0.113], ["O", 0.177, 0.8505, 0.8041], ["Al", 0.6205, 0.6433, 0.6792], ["Al", 0.6801, 0.6226, 0.2804], ["O", 0.9756, 0.5561, 0.0578], ["Nb", 0.7847, 0.3124, 0.6583], ["O", 0.2805, 0.112, 0.7999], ["Al", 0.4446, 0.3154, 0.9947], ["O", 0.945, 0.043, 0.4622], ["O", 0.9782, 0.9746, 0.7101], ["O", 0.3916, 0.4806, 0.6307], ["O", 0.1769, 0.5938, 0.6715], ["O", 0.1539, 0.8326, 0.3567], ["Al", 0.4817, 0.7755, 0.8557], ["O", 0.9975, 0.7109, 0.769], ["O", 0.1992, 0.3546, 0.7117], ["O", 0.5613, 0.9269, 0.199], ["Al", 0.0534, 0.3524, 0.7685], ["Al", 0.271, 0.2694, 0.8255], ["O", 0.1013, 0.2157, 0.3951], ["O", 0.3055, 0.9839, 0.4342], ["Al", 0.0246, 0.5895, 0.6805], ["O", 0.5492, 0.889, 0.4512], ["O", 0.7626, 0.4183, 0.5472], ["O", 0.4917, 0.1193, 0.6121], ["O", 0.5805, 0.3262, 0.632], ["O", 0.7778, 0.1476, 0.6313], ["Al", 0.0499, 0.502, 0.4254], ["Al", 0.2468, 0.5763, 0.0347], ["O", 0.6536, 0.4514, 0.2629], ["Nb", 0.5001, 0.2369, 0.5041], ["Al", 0.6489, 0.37, 0.1192], ["Al", 0.7046, 0.4952, 0.8707], ["Al", 0.588, 0.1578, 0.0607], ["O", 0.297, 0.2959, 0.9752], ["O", 0.5538, 0.6426, 0.5519], ["O", 0.1625, 0.6279, 0.9157], ["Nb", 0.2644, 0.6686, 0.325], ["Al", 0.912, 0.3357, 0.2092], ["O", 0.1052, 0.2744, 0.8811], ["O", 0.1738, 0.4273, 0.4772], ["Al", 0.9864, 0.1357, 0.3534], ["O", 0.4905, 0.1095, 0.3976], ["O", 0.0066, 0.0496, 0.2233], ["O", 0.4402, 0.1684, 0.0839], ["O", 0.0056, 0.4947, 0.7942], ["O", 0.5989, 0.2846, 0.9843], ["Al", 0.2214, 0.6926, 0.7932], ["Nb", 0.8703, 0.0185, 0.5971], ["O", 0.8687, 0.2295, 0.3056], ["O", 0.7398, 0.5791, 0.4141], ["O", 0.8244, 0.5803, 0.9107], ["Nb", 0.4438, 0.9916, 0.5085], ["O", 0.6654, 0.2182, 0.1793], ["O", 0.7122, 0.7829, 0.3069], ["Al", 0.6409, 0.9148, 0.337], ["Nb", 0.3085, 0.9572, 0.7906], ["O", 0.0287, 0.3258, 0.1187], ["O", 0.5561, 0.7465, 0.9917], ["O", 0.7832, 0.6342, 0.1692], ["O", 0.5909, 0.5296, 0.7721], ["O", 0.3346, 0.5373, 0.2645], ["O", 0.606, 0.7741, 0.7654]]}, "run_times": ["r²SCAN and HSE06 on the channel's crystal in our DFT code (4 atoms): 11 s on 16 vCPUs (Intel Xeon).", "melt and quench of the insulator on the channel with PET-MAD, 10 runs (301 atoms): 897 to 3,770 s each on 16 vCPUs (AMD EPYC, Intel Xeon).", "r²SCAN relaxation of the stack in our DFT code, 10 runs (391 atoms): 380 to 1,003 s each on 16 vCPUs (AMD EPYC, Intel Xeon).", "melt, quench and vibrations of the glass with PET-MAD, on its energy's gradient, 6 runs (119 atoms): 3,544 to 3,651 s each on 4 vCPUs (AMD EPYC).", "r²SCAN relaxation of the glass in our DFT code, 6 runs (119 atoms): 102 to 471 s each on 16 vCPUs (AMD EPYC, Intel Xeon).", "levels of the glass in our DFT code, once with HSE06 and twice with dielectric-dependent PBE0, 6 runs (119 atoms): 171 to 263 s each on 16 vCPUs (AMD EPYC)."]}